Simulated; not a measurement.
{"formula": "Sr2IrGa6", "space_group": "P-3m1", "property": "plasma frequency and Fermi velocity", "method": {"name": "r²SCAN", "program": "The DFT code and BoltzTraP2 26.3.1", "known_error": "In our tests on 28 metals, its plasma frequencies missed the measured ones by 13% in the median and were mostly too high, most of all in the magnets Fe and FeSn, at 1.7 and 2.6 times the measured."}, "notes": ["BoltzTraP2 interpolated the bands from 1024 irreducible k-points. The sums over the Fermi surface are at 300 K, without spin–orbit coupling. The plasma frequency is Drude's, unscreened. All electrons are taken to have one mean free path λ, which isn't calculated. Correlations that make electrons heavier are left out."], "values": {"plasma_frequency_eV": 3.77, "rms_fermi_velocity_1e5_m_per_s": 5.9, "resistivity_times_mean_free_path_1e-16_ohm_m2": 21.6, "lowest_plasma_frequency_eV": 3.7, "highest_plasma_frequency_eV": 3.81, "resistivity_times_mean_free_path_along_best_axis_1e-16_ohm_m2": 21.3, "resistivity_times_mean_free_path_along_worst_axis_1e-16_ohm_m2": 22.2}, "structure": {"cell": {"a": 5.988, "c": 5.853}, "sites": [["Sr", "2d", "1/3", "2/3", 0.1568], ["Ir", "1a", 0, 0, 0], ["Ga", "6i", 0.1672, 0.8328, 0.672]], "relaxed_in": "r²SCAN", "starting_structure": "a calculated one from the Alexandria database"}, "ground_state": {"method": "r²SCAN", "program": "dft", "energy_above_hull_meV_per_atom": 98, "magnetic_order": "none"}, "notes_on_the_results": {"notes": ["The plasma frequency is 3.81 eV in the ab plane and 3.70 along c, with a root mean square of 3.77. On their own k-mesh, these sums have 0.32 states per eV and atom at the Fermi level.", "The resistivity times λ is 21.3 × 10⁻¹⁶ Ω m² in the ab plane and 22.2 along c, with a harmonic mean of 21.6."]}, "run_times": {"this_property": ["r²SCAN single point with band energies (9 atoms, 336 k-points, bands at 62 k-points): 16 s on 4 vCPUs (AMD EPYC).", "r²SCAN single point with band energies, 6 runs (9 atoms, 336 k-points): from 11 s (bands at 146 k-points) to 24 s (bands at 382 k-points) on 16 vCPUs, summing to 92 s.", "BoltzTraP2, band interpolation and Boltzmann transport, 4 runs (9 atoms, 5 bands): from 5 s (382 irreducible k-points) to 10 s (1,024 irreducible k-points) on 4 vCPUs (AMD EPYC), summing to 27 s.", "Together these used 27 vCPU-minutes."]}}